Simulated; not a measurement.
{"formula": "NiRh", "space_group": "C2", "property": "plasma frequency and Fermi velocity", "method": {"name": "r²SCAN", "program": "The DFT code and BoltzTraP2 26.3.1", "known_error": "In our tests on 28 metals, its plasma frequencies missed the measured ones by 13% in the median and were mostly too high, most of all in the magnets Fe and FeSn, at 1.7 and 2.6 times the measured."}, "notes": ["BoltzTraP2 interpolated the bands from 2114 irreducible k-points. The sums over the Fermi surface are at 300 K, without spin–orbit coupling. The plasma frequency is Drude's, unscreened. All electrons are taken to have one mean free path λ, which isn't calculated. Correlations that make electrons heavier are left out.", "These are the figures of the magnetic order that is given, and can change much with that order.", "The remaining notes are on the crystal's structure and ground state.", "r²SCAN can give a metal moments that are too large, or that the real one lacks, and can choose the wrong order."], "caution": "The crystal's structure or ground state is in some doubt; see the notes after the results.", "structure": {"cell": {"a": 4.495, "b": 7.789, "c": 4.5, "beta": 109}, "sites": [["Ni", "2a", 0, 0, 0], ["Ni", "2a", 0, 0.3343, 0], ["Ni", "2b", 0, 0.4982, 0.5], ["Rh", "2a", 0, 0.6605, 0], ["Rh", "2b", 0, 0.1678, 0.5], ["Rh", "2b", 0, 0.8357, 0.5]], "relaxed_in": "r²SCAN", "starting_structure": "a calculated one from the Alexandria database"}, "values": {"plasma_frequency_eV": 4.53, "rms_fermi_velocity_1e5_m_per_s": 3.07, "resistivity_times_mean_free_path_1e-16_ohm_m2": 8.42, "lowest_plasma_frequency_eV": 3.97, "highest_plasma_frequency_eV": 5.36, "resistivity_times_mean_free_path_along_best_axis_1e-16_ohm_m2": 6.17, "resistivity_times_mean_free_path_along_worst_axis_1e-16_ohm_m2": 11.4, "spin_polarisation_of_current_percent": -13}, "ground_state": {"method": "r²SCAN", "program": "dft", "energy_above_hull_meV_per_atom": 27, "magnetic_order": "ferromagnetic"}, "notes_on_the_results": {"notes": ["The plasma frequency is 5.36 eV at 6° from [101], 4.14 at 6° from [10−1] and 3.97 along b, with a root mean square of 4.53.", "The resistivity times λ is 6.17 × 10⁻¹⁶ Ω m² at 7° from [101], 9.39 at 7° from [10−1] and 11.4 along b, with a harmonic mean of 8.42.", "The mean plasma frequency is 2.99 eV for the majority spin and 3.40 eV for the minority spin, which add in squares. In these sums the two spins have 0.45 and 0.58 states per eV and atom, with root-mean-square velocities of 3.07 and 3.07 × 10⁵ m/s. With one relaxation time, the current's spin polarisation is 13%, in favour of the minority spin.", "The remaining notes are on the crystal's structure and ground state.", "The ground state leaves out spin–orbit coupling, which is strong on Rh, and can change or remove the moments, and with them the order and any gap."]}, "run_times": {"this_property": ["r²SCAN single point with band energies, 9 runs (6 atoms, 11×11×11 k-mesh, spin-polarised): from 27 s (bands at 286 k-points) to 83 s (bands at 320 k-points) on 16 vCPUs, summing to 8.2 min.", "BoltzTraP2, band interpolation and Boltzmann transport, 3 runs (6 atoms): from 19 s (17 bands, 286 irreducible k-points) to 49 s (18 bands, 2,114 irreducible k-points) on 4 vCPUs (AMD EPYC), summing to 94 s.", "Together these used 2.3 vCPU-hours."]}}